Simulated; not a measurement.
{"formula": "Ta2O5", "space_group": "C2/c", "property": "infrared spectrum", "method": {"name": "r²SCAN, from the harmonic vibrations at Γ and the Born charges", "program": "dft", "known_error": "In our tests of r²SCAN on 200 measured infrared and Raman lines of 41 crystals, half of the frequencies were within 1.6% and nine in ten within 7%, soft ones worst, but no intensity was compared with a measurement."}, "notes": ["By symmetry, the optical modes are 10Ag + 11Bg, seen in Raman spectra alone; and 9Au + 9Bu, seen in infrared spectra alone.", "The lines are at their harmonic, transverse frequencies. Stability away from Γ wasn't calculated. Only some are described one by one, mostly the strongest. Intensities are areas, averaged over directions and for a mole of the formula as it's written. A relative one has the largest as 100, and is null where symmetry forbids the line. Brackets give the direction of the field that is absorbed. Only the main shares of the kinetic energy are given. A line with no motion named may still stretch bonds.", "The values leave out spin–orbit coupling.", "The remaining notes are on the crystal's structure and ground state.", "In a wide-gap oxide of Ti, V, Nb, Ta, Mo or W, the gap in r²SCAN is typically 0 to 15% below the measured edge of absorption, by our tests."], "caution": "Some of these results are doubtful; see the notes after them.", "structure": {"cell": {"a": 12.82, "b": 4.867, "c": 5.534, "beta": 103.83}, "sites": [["Ta", "8f", 0.1402, 0.2463, 0.2654], ["O", "4e", 0, 0.1031, 0.25], ["O", "8f", 0.1102, 0.4453, 0.9751], ["O", "8f", 0.2049, 0.0706, 0.6275]], "relaxed_in": "r²SCAN", "starting_structure": "a calculated one from the Open Quantum Materials Database"}, "values": {"infrared_active_lines": 18, "strongest_line_cm-1": 716, "its_intensity_km_per_mol": 1885, "total_intensity_km_per_mol": 12626, "highest_polar_longitudinal_frequency_cm-1": 986, "lines": [{"frequency_cm-1": 85, "symmetry": "Ag", "relative_intensity": null, "raman_active": true, "kinetic_energy": "Ta 92%"}, {"frequency_cm-1": 197, "symmetry": "Bu (⊥ b)", "relative_intensity": 92, "raman_active": false, "kinetic_energy": "O 60%, Ta 40%"}, {"frequency_cm-1": 221, "symmetry": "Bu (⊥ b)", "relative_intensity": 27, "raman_active": false, "kinetic_energy": "O 72%, Ta 28%"}, {"frequency_cm-1": 258, "symmetry": "Au (∥ b)", "relative_intensity": 85, "raman_active": false, "kinetic_energy": "O 72%, Ta 28%"}, {"frequency_cm-1": 318, "symmetry": "Bu (⊥ b)", "relative_intensity": 58, "raman_active": false, "kinetic_energy": "O 73%, Ta 27%"}, {"frequency_cm-1": 456, "symmetry": "Bu (⊥ b)", "relative_intensity": 55, "raman_active": false, "kinetic_energy": "O 98%", "motion": "stretches Ta–O"}, {"frequency_cm-1": 483, "symmetry": "Bu (⊥ b)", "relative_intensity": 70, "raman_active": false, "kinetic_energy": "O 99%", "motion": "stretches Ta–O"}, {"frequency_cm-1": 716, "symmetry": "Bu (⊥ b)", "relative_intensity": 100, "raman_active": false, "kinetic_energy": "O 96%", "motion": "stretches Ta–O"}, {"frequency_cm-1": 920, "symmetry": "Au (∥ b)", "relative_intensity": 28, "raman_active": false, "kinetic_energy": "O 99%", "motion": "stretches Ta–O"}, {"frequency_cm-1": 958, "symmetry": "Bg", "relative_intensity": null, "raman_active": true, "kinetic_energy": "O 99%", "motion": "stretches Ta–O"}], "all_absorbing_lines_cm-1": [155, 197, 206, 221, 221, 258, 298, 318, 319, 409, 446, 456, 467, 483, 496, 716, 824, 920], "their_relative_intensities": [7, 92, 26, 27, 6, 85, 9, 58, 1, 14, 23, 55, 17, 70, 25, 100, 26, 28]}, "ground_state": {"method": "r²SCAN", "program": "dft", "energy_above_hull_meV_per_atom": 0, "magnetic_order": "none"}, "notes_on_the_results": {"notes": ["The second strongest line, at 197 cm⁻¹, is 92% as strong as the strongest, so a small error could make them change places.", "The Born charges, as means over directions and each element's atoms, are 7.13 for Ta and −2.85 for O."]}, "run_times": {"this_property": ["r²SCAN DFPT Γ-point phonons, permittivity and Born charges with their ground state (14 atoms, 60 k-points, 96-point k-mesh for the field's response in a reduced basis): 5.9 min on 16 vCPUs (Intel Xeon)."]}}